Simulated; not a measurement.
{"formula": "Tl2Ta2(HP5O16)(PO4)2", "space_group": "P2_1/m", "property": "band gap", "method": {"name": "HSE06, without phonons or spin–orbit coupling, but for the values that name the coupling", "program": "dft"}, "notes": ["HSE06's band edges were sought on its k-mesh, at points where the ground state's bands lie at or near their edges, and where its own levels pointed to a narrower gap. So a place that symmetry doesn't fix is usually taken from those bands, and is only rough.", "The change that spin–orbit coupling makes to the gap is from HSE06 made self-consistent with it.", "Coordinates of k are in the reciprocal axes of the conventional cell."], "values": {"band_gap_eV": 4.3, "gap_type": "indirect", "valence_top_at": "near k = (0.4, 0, −0.09)", "conduction_bottom_at": "Γ", "least_direct_gap_eV": 4.46, "least_direct_gap_at": "near k = (0.38, 0.02, 0.23)", "band_gap_with_spin_orbit_eV": 4.22, "least_direct_gap_with_spin_orbit_eV": 4.38}, "structure": {"cell": {"a": 5.158, "b": 18.541, "c": 10.834, "beta": 95.78}, "sites": [["Tl", "2e", 0.1781, 0.25, 0.225], ["Tl", "2e", 0.7328, 0.25, 0.4788], ["Ta", "4f", 0.1943, 0.5237, 0.3043], ["H", "2e", 0.1789, 0.25, 0.7724], ["P", "2e", 0.6138, 0.25, 0.8297], ["P", "4f", 0.175, 0.6262, 0.0346], ["P", "4f", 0.2672, 0.0978, 0.5441], ["P", "4f", 0.3368, 0.5849, 0.7985], ["O", "2e", 0.3571, 0.25, 0.745], ["O", "2e", 0.8457, 0.25, 0.7608], ["O", "4f", 0.0203, 0.0936, 0.6151], ["O", "4f", 0.0624, 0.1598, 0.0243], ["O", "4f", 0.1155, 0.5343, 0.7451], ["O", "4f", 0.1459, 0.578, 0.1466], ["O", "4f", 0.2512, 0.0303, 0.4574], ["O", "4f", 0.2926, 0.1662, 0.4773], ["O", "4f", 0.3123, 0.6604, 0.7568], ["O", "4f", 0.3292, 0.5774, 0.9467], ["O", "4f", 0.3998, 0.6831, 0.0801], ["O", "4f", 0.4065, 0.0469, 0.2215], ["O", "4f", 0.4995, 0.0818, 0.6442]], "relaxed_in": "r²SCAN", "starting_structure": "a calculated one from the Materials Project"}, "ground_state": {"method": "r²SCAN", "program": "dft", "energy_above_hull_meV_per_atom": 0, "band_gap_eV": 3.51, "band_gap_with_spin_orbit_eV": 3.42, "magnetic_order": "none"}, "notes_on_the_results": {"on_the_method": {"known_error": "In our tests on 35 oxides of early transition metals to which it gave over 4 eV, HSE06's gap was always wider than the measured one, mostly an edge of absorption, by 1.0 eV on average."}}, "run_times": {"this_property": ["HSE06 single point with band energies, 2 runs (72 atoms, 6 k-points): 51 s (bands at 2 k-points) and 70 s (bands at 8 k-points) on 32 vCPUs (AMD EPYC).", "HSE06+SOC single point with band energies (72 atoms, 6 k-points, bands at 2 k-points): 6.8 min on 32 vCPUs (AMD EPYC).", "Together these used 4.7 vCPU-hours."]}}